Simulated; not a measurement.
{"series": "Loss of X from CrX3 as a radical, in the gas", "what_changes": "the ligand X", "about": "These values are gathered from the members' own records, and the series may have further members that aren't given here. A pair of members is compared in the methods that have both. The methods disagree on it if two put it in opposite orders, each by more than any stated margin, and it's otherwise too close to tell if one is within that margin. Signs are counted likewise. A percentage is null where the mean size is within the margin. Agreement between methods doesn't show that they're right.", "quantities": [{"quantity": "the reaction's enthalpy at 298 K, in kJ/mol", "methods_and_checks": ["Single points, in Gaussian bases, on PBE0-D3(BJ) structures, with shared vibrational and spin–orbit terms. CCSD(T) is in a triple-zeta basis, with MP2's correction to quadruple zeta. A member may never have been made. The check that follows covers only the members that are marked as within it. On 30 measured transition metals' bond enthalpies (nearly all to F, Cl or methyl, and none of them to Zr or Hf), ωB97M-V is off by a mean of 18 kJ/mol (4.8%), and passes the marks that were set beforehand."], "members": [{"member": "CrF3 (X = F)", "note": "It's within the check.", "ωB97M-V": 443.6, "PBE0-D3(BJ)": 442.4, "r²SCAN-D4": 470.1, "ωB97M(2)": 455.6, "CCSD(T)": 449.2}, {"member": "CrCl3 (X = Cl)", "note": "It's within the check. CCSD(T) is unsure for CrCl3, whose T1 diagnostic is 0.054.", "ωB97M-V": 275.2, "PBE0-D3(BJ)": 288.3, "r²SCAN-D4": 319.5, "ωB97M(2)": 294.4, "CCSD(T)": 281.4}, {"member": "CrBr3 (X = Br)", "note": "It's within the check. ωB97M-V's reaction energy is 28 kJ/mol below CCSD(T)'s 244 (both electronic), so the main value is unsure. The DFT code warned of CrBr3 in CCSD(T) (reference not lowest), so that method's value is less sure.", "ωB97M-V": 198.4, "PBE0-D3(BJ)": 224.5, "r²SCAN-D4": 257.7, "ωB97M(2)": 234.5, "CCSD(T)": 226.4}, {"member": "CrI3 (X = I)", "note": "It's within the check. ωB97M-V's reaction energy is 42 kJ/mol below CCSD(T)'s 197 (both electronic), so the main value is unsure. CCSD(T) is unsure for CrI3, whose T1 diagnostic is 0.042. The DFT code warned of CrI3 in CCSD(T) (reference not lowest), so that method's value is less sure. The DFT code warned of CrI2 in CCSD(T) (reference not lowest), so that method's value is less sure.", "ωB97M-V": 121.7, "PBE0-D3(BJ)": 155.4, "r²SCAN-D4": 183.8, "ωB97M(2)": 165.0, "CCSD(T)": 164.0}, {"member": "Cr(OAc)3 (X = OAc, acetato)", "note": "The DFT code warned of OAc in CCSD(T) (other roots, reference not lowest), so that method's value is less sure.", "ωB97M-V": 351.4, "PBE0-D3(BJ)": 325.7, "r²SCAN-D4": 358.3, "ωB97M(2)": 361.5, "CCSD(T)": 362.4}, {"member": "Cr(acac)3 (X = acac, acetylacetonato)", "ωB97M-V": 315.0, "PBE0-D3(BJ)": 307.4, "r²SCAN-D4": 347.5, "ωB97M(2)": 333.1}, {"member": "Cr(tfac)3 (X = tfac, trifluoroacetylacetonato)", "ωB97M-V": 322.1, "PBE0-D3(BJ)": 313.7, "r²SCAN-D4": 355.4, "ωB97M(2)": 340.2}, {"member": "Cr(hfac)3 (X = hfac, hexafluoroacetylacetonato)", "ωB97M-V": 329.4, "PBE0-D3(BJ)": 323.1, "r²SCAN-D4": 365.3, "ωB97M(2)": 347.9}, {"member": "Cr(thd)3 (X = thd, 2,2,6,6-tetramethyl-3,5-heptanedionato)", "ωB97M-V": 350.0, "PBE0-D3(BJ)": 339.2, "r²SCAN-D4": 373.5, "ωB97M(2)": 365.9}, {"member": "Cr(acnac)3 (X = acnac, 4-methylamino-3-penten-2-onato)", "ωB97M-V": 309.1, "PBE0-D3(BJ)": 285.9, "r²SCAN-D4": 328.9, "ωB97M(2)": 331.9}, {"member": "Cr(nacnac)3 (X = nacnac, N,N'-dimethyl-2,4-pentanediiminato)", "ωB97M-V": 296.6, "PBE0-D3(BJ)": 281.4, "r²SCAN-D4": 303.9, "ωB97M(2)": 320.9}, {"member": "Cr(Me-amd)3 (X = Me-amd, N,N'-dimethylacetamidinato)", "ωB97M-V": 269.3, "PBE0-D3(BJ)": 257.0, "r²SCAN-D4": 290.5, "ωB97M(2)": 292.8}, {"member": "Cr(iPr-fmd)3 (X = iPr-fmd, N,N'-diisopropylformamidinato)", "ωB97M-V": 282.0, "PBE0-D3(BJ)": 260.7, "r²SCAN-D4": 296.0, "ωB97M(2)": 300.9}, {"member": "Cr(iPr-amd)3 (X = iPr-amd, N,N'-diisopropylacetamidinato)", "ωB97M-V": 303.6, "PBE0-D3(BJ)": 274.5, "r²SCAN-D4": 309.1, "ωB97M(2)": 318.7}, {"member": "Cr(guan)3 (X = guan, N,N'-diisopropyl-2-dimethylamidoguanidinato)", "ωB97M-V": 264.0, "PBE0-D3(BJ)": 227.0, "r²SCAN-D4": 258.1, "ωB97M(2)": 272.5}, {"member": "Cr(triaz)3 (X = triaz, 1,3-diisopropyltriazenido)", "ωB97M-V": 284.7, "PBE0-D3(BJ)": 255.9, "r²SCAN-D4": 291.2, "ωB97M(2)": 305.9}, {"member": "Cr(dmap)3 (X = dmap, 1-dimethylamino-2-propoxo)", "ωB97M-V": 288.9, "PBE0-D3(BJ)": 257.7, "r²SCAN-D4": 274.8, "ωB97M(2)": 306.6}, {"member": "Cr(dmamp)3 (X = dmamp, 1-dimethylamino-2-methyl-2-propoxo)", "ωB97M-V": 297.0, "PBE0-D3(BJ)": 261.0, "r²SCAN-D4": 277.6, "ωB97M(2)": 312.9}, {"member": "Cr(mmp)3 (X = mmp, 1-methoxy-2-methyl-2-propoxo)", "ωB97M-V": 322.4, "PBE0-D3(BJ)": 295.1, "r²SCAN-D4": 327.1, "ωB97M(2)": 339.3}, {"member": "Cr(dmp)3 (X = dmp, 3-dimethylaminopropyl)", "ωB97M-V": 158.5, "PBE0-D3(BJ)": 148.7, "r²SCAN-D4": 166.1, "ωB97M(2)": 172.2}], "agreement": {"margin": 4.0, "all methods": {"on_each_member's_sign": {"agree": 20, "disagree": 0}, "on_each_pair's_order": {"agree": 161, "disagree": 17, "too_close_to_tell": 12}}, "PBE0-D3(BJ) against ωB97M-V": {"on_each_member's_sign": {"agree": 20, "disagree": 0}, "on_each_pair's_order": {"agree": 166, "disagree": 9, "too_close_to_tell": 15}, "mean_difference": -12.9, "mean_absolute_difference_as_percent_of_the_mean_size": 7.0, "mean_absolute_difference_in_changes_between_members_as_percent_of_their_mean_size": 29.3}, "r²SCAN-D4 against ωB97M-V": {"on_each_member's_sign": {"agree": 20, "disagree": 0}, "on_each_pair's_order": {"agree": 166, "disagree": 15, "too_close_to_tell": 9}, "mean_difference": 18.6, "mean_absolute_difference_as_percent_of_the_mean_size": 7.8, "mean_absolute_difference_in_changes_between_members_as_percent_of_their_mean_size": 34.2}, "ωB97M(2) against ωB97M-V": {"on_each_member's_sign": {"agree": 20, "disagree": 0}, "on_each_pair's_order": {"agree": 182, "disagree": 0, "too_close_to_tell": 8}, "mean_difference": 19.5, "mean_absolute_difference_as_percent_of_the_mean_size": 6.7, "mean_absolute_difference_in_changes_between_members_as_percent_of_their_mean_size": 11.4}, "CCSD(T) against ωB97M-V": {"on_each_member's_sign": {"agree": 5, "disagree": 0}, "on_each_pair's_order": {"agree": 10, "disagree": 0}, "mean_difference": 18.6, "mean_absolute_difference_as_percent_of_the_mean_size": 6.7, "mean_absolute_difference_in_changes_between_members_as_percent_of_their_mean_size": 11.9}}}, {"quantity": "the length of the bond that breaks, in Å", "methods_and_checks": ["Relaxed in PBE0-D3(BJ), in the DFT code. On 33 measured gas-phase bond lengths, PBE0-D3(BJ) is off by a mean of 0.009 Å (0.5%), and passes the marks that were set beforehand."], "members": [{"member": "CrF3 (X = F)", "PBE0-D3(BJ)": 1.722}, {"member": "CrCl3 (X = Cl)", "PBE0-D3(BJ)": 2.12}, {"member": "CrBr3 (X = Br)", "PBE0-D3(BJ)": 2.269}, {"member": "CrI3 (X = I)", "PBE0-D3(BJ)": 2.485}]}]}